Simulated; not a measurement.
{"formula": "Ba5Zr2N6", "space_group": "C2/c", "property": "Bader charges", "method": {"name": "r²SCAN, with Bader's analysis of the density", "program": "our DFT code", "known_error": "In our tests on over 100 crystals, our DFT code's and VASP's mean charges of an element differed by 0.01 e in the median, and by about 0.3 e at most, in perchlorates, where our DFT code's match a calculation with all the electrons."}, "notes": ["A Bader charge is not an oxidation state: in a salt it's usually smaller, and in an alloy it also counts how the atoms share the space.", "Our own script averages the atoms' charges, and gives any maximum of the density on a bond between two like atoms of a non-metal or metalloid to those atoms.", "The remaining notes are on the crystal's structure and ground state.", "The gap in r²SCAN is typically 20 to 30% too narrow, by our tests."], "values": {"mean_charges_e": {"Ba": 1.35, "Zr": 2.09, "N": -1.82}, "mean_basin_volumes_Å3": {"Ba": 29.1, "Zr": 13.7, "N": 22.4}}, "structure": {"cell": {"a": 11.22, "b": 7.397, "c": 14.909, "beta": 96.22}, "sites": [["Ba", "4e", 0, 0.0927, 0.25], ["Ba", "8f", 0.038, 0.2282, 0.9786], ["Ba", "8f", 0.1543, 0.4501, 0.7052], ["Zr", "8f", 0.2237, 0.3762, 0.4224], ["N", "8f", 0.0585, 0.4842, 0.3793], ["N", "8f", 0.1439, 0.0974, 0.6623], ["N", "8f", 0.199, 0.0968, 0.4429]], "relaxed_in": "r²SCAN", "starting_structure": "a calculated one from the Materials Project"}, "ground_state": {"method": "r²SCAN", "program": "our DFT code", "energy_above_hull_meV_per_atom": 91, "magnetic_order": "none"}, "notes_on_the_results": {"notes": ["The remaining notes are on the crystal's structure and ground state.", "Another structure of this formula, one built by analogy with a form of Ba₅Ti₂N₆, in space group P-1, lies 83 meV per atom below the crystal."]}, "run_times": {"this_property": ["Our DFT code, r²SCAN single point with Bader charges (26 atoms, 75 k-points): 37 s on 16 vCPUs (Intel Xeon)."]}}